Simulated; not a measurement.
{"formula": "SrPbMnCl6", "space_group": "P-31c", "property": "band gap", "method": {"name": "HSE06, without phonons or spin–orbit coupling, but for the values that name the coupling", "program": "dft", "known_error": "In our tests on 44 magnetic insulators of 3d metals, HSE06 missed the measured gap, mostly an edge of absorption, by 0.7 eV on average, and was usually too wide."}, "notes": ["Excitations within a partly filled d shell can absorb light far below this gap.", "That is with the moments along c, and is only an estimate, since a magnet's band edges may be other states in the two methods.", "The remaining notes are on the crystal's structure and ground state.", "r²SCAN+U+rVV10 can choose the wrong magnetic order, or give one to a crystal that really has none."], "structure": {"cell": {"a": 6.98, "c": 12.044}, "sites": [["Sr", "2c", "1/3", "2/3", 0.25], ["Pb", "2b", 0, 0, 0], ["Mn", "2d", "2/3", "1/3", 0.25], ["Cl", "12i", 0.0364, 0.368, 0.628]], "relaxed_in": "r²SCAN+U+rVV10 (U = 1.7 eV on Mn)", "starting_structure": "a calculated one from the Alexandria database"}, "values": {"band_gap_eV": 4.68, "gap_type": "direct", "valence_top_at": "H", "conduction_bottom_at": "H", "least_direct_gap_eV": 4.68, "band_gap_with_spin_orbit_eV": 3.81, "sizes_of_the_largest_moments_within_atomic_spheres_μB": {"Mn": 4.5}}, "ground_state": {"method": "r²SCAN+U+rVV10", "program": "dft", "energy_above_hull_meV_per_atom": 62, "band_gap_eV": 4.03, "band_gap_with_spin_orbit_eV": 3.16, "magnetic_order": "antiferromagnetic"}, "notes_on_the_results": {"notes": ["The gap with spin–orbit coupling is HSE06's, less the 0.87 eV that the coupling takes from the gap in r²SCAN+U+rVV10 on this structure."]}, "run_times": {"this_property": ["HSE06 single point with band energies (18 atoms, 12 k-points, bands at 4 k-points, spin-polarised): 1.8 min on 16 vCPUs (Intel Xeon)."]}}